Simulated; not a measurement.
{"formula": "Ba5Sr4", "space_group": "I4/mmm", "property": "Bader charges", "method": {"name": "r²SCAN, with Bader's analysis of the density", "program": "our DFT code", "known_error": "In our tests on over 100 crystals, our DFT code's and VASP's mean charges of an element differed by 0.01 e in the median, and by about 0.3 e at most, in perchlorates, where our DFT code's match a calculation with all the electrons."}, "notes": ["Sites are numbered by element in the order of the structure's list, and are given only where an element's atoms differ by 0.05 e or more.", "A Bader charge is not an oxidation state: in a salt it's usually smaller, and in an alloy it also counts how the atoms share the space.", "Our own script averages the atoms' charges, and gives any maximum of the density on a bond between two like atoms of a non-metal or metalloid to those atoms."], "caution": "Some of these results are doubtful; see the notes after them.", "structure": {"cell": {"a": 12.873, "c": 6.781}, "sites": [["Ba", "2a", 0, 0, 0], ["Ba", "8i", 0.3303, 0, 0], ["Sr", "8h", 0.3357, 0.3357, 0]], "relaxed_in": "r²SCAN", "starting_structure": "a calculated one from the Alexandria database"}, "values": {"mean_charges_e": null}, "ground_state": {"method": "r²SCAN", "program": "our DFT code", "energy_above_hull_meV_per_atom": 25, "magnetic_order": "ferromagnetic", "kind_of_order_is_decided_in_this_method": false}, "notes_on_the_results": {"notes": ["A run for this analysis departs from the ground state's: a moment differs by 0.71 μB. So one of the two isn't converged, or they are in different states. For that reason its figures, which follow, don't count as the crystal's values.", "Bader charges, in e, as each element's mean: Ba +0.26 and Sr −0.32.", "Where an element's atoms differ, their charges by site are: Ba1 +0.15 and Ba2 +0.28.", "The atoms' regions have mean volumes, in Å³, of: Ba 58.1 and Sr 67.8.", "The remaining notes are on the crystal's structure and ground state.", "Another structure of this formula, one from Alexandria in space group I4/mmm too but with its atoms arranged differently, lies 22 meV per atom below the crystal.", "The magnetic order is undecided, since a rougher run with opposed spins, which are slight within the atomic spheres, ended near or below parallel spins and wasn't followed up. DFT often gives a metal weak moments that the real one lacks, so this one's may not be real."]}, "run_times": {"this_property": ["Our DFT code, r²SCAN single point with Bader charges, 2 runs (9 atoms, 160 k-points, spin-polarised): 1.7 to 2.2 min each on 16 vCPUs."]}}